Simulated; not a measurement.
{"formula": "Sc3Au4Si4", "space_group": "Immm", "property": "Mössbauer parameters", "of": {"nucleus": "197Au"}, "method": {"name": "r²SCAN", "program": "dft", "known_error": "Those of linear gold(I) were 11 to 38% too small, and those of square-planar gold(III) up to 1.9 mm/s off, most of all where the measured one is near zero."}, "notes": ["Spin–orbit coupling is left out, which can move the gradients at and beside Au. In our tests it moved some heavy elements' by next to nothing, and Bi's in Bi₂Se₃ by over half.", "The line was fitted to shifts from −1.47 to +2.45 mm/s, so one outside that range may be further off."], "structure": {"cell": {"a": 4.103, "b": 6.835, "c": 13.687}, "sites": [["Sc", "2a", 0, 0, 0], ["Sc", "4j", 0.5, 0, 0.3781], ["Au", "8l", 0, 0.2959, 0.3341], ["Si", "4h", 0, 0.1747, 0.5], ["Si", "4i", 0, 0, 0.2168]], "relaxed_in": "r²SCAN", "starting_structure": "a calculated one from the Alexandria database"}, "values": {"sites": {"Au": {"isomer_shift_mm_per_s": null, "quadrupole_splitting_mm_per_s": -1.06, "Vzz_1e21_V_per_m2": -9.88, "asymmetry": 0.31, "Vzz_axis": "at 34° to its shortest bond (to Si)"}}}, "ground_state": {"method": "r²SCAN", "program": "dft", "energy_above_hull_meV_per_atom": 51, "magnetic_order": "none"}, "notes_on_the_results": {"notes": ["The parameters are for atoms at rest. Velocities are for the γ ray of 77.3 keV. The splitting has the sign of eQVzz, for the ground level's tabulated quadrupole moment Q of +547 mb (Stone, IAEA, INDC(NDS)-0833, 2021).", "At Au the isomer shift comes out as +2.81 mm/s.", "By Löwdin's projections in the DFT code, Au's d orbitals hold 9.56 electrons, and dxy + dx²−y² − (dxz + dyz)/2 − dz² is +0.03, with z along the axis of Vzz. These counts move charge from anions to cations, so they compare only between sites with like neighbours, and to about 0.03 electron. A positive imbalance makes Vzz more positive, but uneven p orbitals, which aren't counted, often outweigh it.", "The isomer shift is against a source in Pt, from the density at the nucleus by a straight line that is fitted to the measured shifts of 12 sites. It misses those by nearly a fifth of their range, so the shift isn't given as a value."]}, "run_times": {"this_property": ["r²SCAN single point with electric field gradients (11 atoms, 1,024 k-points): 94 s on 4 vCPUs (Intel Xeon).", "r²SCAN single point with electric field gradients on a coarser k-mesh as a check (11 atoms, 480 k-points): 53 s on 4 vCPUs (Intel Xeon).", "r²SCAN single point (11 atoms, 480 k-points): 32 s on 4 vCPUs (AMD EPYC).", "Together these used 12 vCPU-minutes."]}}